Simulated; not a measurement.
{"formula": "WP4O13", "space_group": "P-1", "property": "band gap", "method": {"name": "HSE06, without phonons or spin–orbit coupling, but for the values that name the coupling", "program": "dft", "known_error": "In our tests on 25 oxides of early transition metals to which it gave 2 to 4 eV, HSE06 missed the measured gap, mostly an edge of absorption, by 0.4 eV on average, and was usually too wide."}, "notes": ["The change that spin–orbit coupling makes to the gap is from HSE06 made self-consistent with it.", "Coordinates of k are in the reciprocal axes of the conventional cell."], "values": {"band_gap_eV": 3.37, "gap_type": "direct", "valence_top_at": "zone-boundary point k = (0, 0, 0.5)", "conduction_bottom_at": "zone-boundary point k = (0, 0, 0.5)", "least_direct_gap_eV": 3.37, "band_gap_with_spin_orbit_eV": 3.29, "least_direct_gap_with_spin_orbit_eV": 3.29}, "structure": {"cell": {"a": 5.08, "b": 7.75, "c": 11.802, "alpha": 82.84, "beta": 79.74, "gamma": 84.91}, "sites": [["W", "2i", 0.0889, 0.0448, 0.2711], ["P", "2i", 0.0437, 0.3621, 0.6978], ["P", "2i", 0.3077, 0.1278, 0.8655], ["P", "2i", 0.3748, 0.409, 0.1995], ["P", "2i", 0.4821, 0.2071, 0.4134], ["O", "2i", 0.0418, 0.8084, 0.339], ["O", "2i", 0.0808, 0.0117, 0.8501], ["O", "2i", 0.1083, 0.5089, 0.612], ["O", "2i", 0.1581, 0.273, 0.2033], ["O", "2i", 0.2064, 0.5912, 0.2015], ["O", "2i", 0.2501, 0.0949, 0.3962], ["O", "2i", 0.2538, 0.8839, 0.6513], ["O", "2i", 0.2694, 0.2951, 0.7734], ["O", "2i", 0.3134, 0.1689, 0.981], ["O", "2i", 0.3897, 0.601, 0.889], ["O", "2i", 0.4296, 0.9665, 0.1957], ["O", "2i", 0.4365, 0.3788, 0.3297], ["O", "2i", 0.4883, 0.2282, 0.5331]], "relaxed_in": "r²SCAN+rVV10", "starting_structure": "a calculated one from the Materials Project"}, "ground_state": {"method": "r²SCAN+rVV10", "program": "dft", "energy_above_hull_meV_per_atom": 75, "band_gap_eV": 2.38, "band_gap_with_spin_orbit_eV": 2.3, "magnetic_order": "none"}, "notes_on_the_results": {"notes": ["The valence bands are as high at a point near k = (0.05, 0.21, −0.32), to within 0.01 eV.", "The remaining notes are on the crystal's structure and ground state.", "The crystal's relaxation began in space group P1 with 36 atoms in the primitive cell, and ended within 0.03 Å of the higher symmetry of space group P-1."]}, "run_times": {"this_property": ["HSE06 single point with band energies (36 atoms, 24 k-points, bands at 5 k-points): 64 s on 32 vCPUs (AMD EPYC).", "HSE06 single point with band energies (36 atoms, 12 k-points, bands at 2 k-points): 36 s on 16 vCPUs (AMD EPYC).", "HSE06+SOC single point with band energies (36 atoms, 12 k-points, bands at 2 k-points): 3.0 min on 32 vCPUs (AMD EPYC).", "Together these used 2.4 vCPU-hours."]}}